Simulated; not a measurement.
{"formula": "NaF", "space_group": "Fm-3m", "property": "the electronic and static permittivities, Born charges and optical vibrations at Γ", "method": {"name": "the dielectric response, starting from the crystal as relaxed in r²SCAN+D3", "program": "our DFT code", "run_in": "r²SCAN+D3", "as_run": ["Our DFT code calculated the response to a field and the vibrations at Γ by perturbation theory in r²SCAN+D3, for the relaxed crystal."], "by_quantity": ["birefringence: r²SCAN+D3, of the electrons alone, at long wavelengths; in size", "refractive index: r²SCAN+D3, of the electrons alone, at long wavelengths"], "in_general": "Perturbation theory gives the electronic permittivity and, except in most magnets, the Born charges. Where it can't take the ground state's functional, another stands in. Harmonic vibrations give the ions' part. Against measurements, r²SCAN's electronic permittivity was typically 5% off (HSE06's 2%), at worst 31% high or 66% low, and the top frequency 3%. Across 120 crystals, r²SCAN's static permittivity was typically 4% off below 20, and 21% above. Our DFT code gives the electrons' response and force constants. A repeat uses VASP. Our own scripts take slopes where runs give only forces or Berry phases, impose symmetry and sum rules, find the modes, and apply Gonze and Lee's formulas."}, "notes": ["Our DFT code calculated the response to a field and the vibrations at Γ by perturbation theory in r²SCAN+D3, for the relaxed crystal."], "structure": {"cell": {"a": 4.562}, "sites": [["Na", "4a", 0, 0, 0], ["F", "4b", 0.5, 0.5, 0.5]], "relaxed_in": "r²SCAN+D3", "starting_structure": "a measured one from the Crystallography Open Database"}, "values": {"electronic_permittivity": 1.82, "static_permittivity": 4.5, "refractive_index": 1.349, "birefringence": 0, "lowest_optical_vibration_at_Γ_in_cm⁻¹": 275, "highest_vibration_at_Γ_without_the_longitudinal_shift_in_cm⁻¹": 275, "highest_vibration_at_Γ_with_the_longitudinal_shift_in_cm⁻¹": 430}, "notes_on_the_results": {"notes": ["Electronic permittivity ε∞, with the ions held: 1.82. Well below the gap and above the vibrations, the mean gives a refractive index of 1.349.", "Born charges in e, as means over directions: Na +1.00, F −1.00.", "Static permittivity, with the ions free and the cell held: 4.45. The ions' part comes from the vibration at 275 cm⁻¹, whose kinetic energy is 55% F and 45% Na.", "Optical vibrations at Γ, without the longitudinal shift, in cm⁻¹: 275* (×3). Those marked * are infrared-active. With the field that a long polar wave brings, the highest frequency in any direction is 430 cm⁻¹."]}, "run_times": {"this_calculation": ["Our DFT code, r²SCAN+D3 DFPT Γ-point phonons, permittivity and Born charges with their ground state (2 atoms, 7×7×7 k-mesh): 3 s on 4 vCPUs (Intel Xeon)."]}}